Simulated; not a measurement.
{"formula": "Y6Co2Ga", "space_group": "Immm", "property": "surface energy and work function", "of": {"face": "(1 0 1)", "terminations": ["Ga, with YCo at 0.77 Å beneath it as cut", "YCo, with 2 Y at 0.69 Å beneath it as cut"]}, "method": {"name": "r²SCAN on a slab", "program": "dft", "known_error": "In our r²SCAN tests on four faces of Fe and Ni, work functions were 0.25 to 1.0 eV too low, and Fe's mean surface energy matched measurement; other magnets' are untested."}, "notes": ["The slab was started in the crystal's magnetic order, and no other was tried at the face.", "The surface stress is rough: in our test on one face of a metal, it went from 0.8 to 1.9 N/m with the mesh and the thickness.", "The moments are sizes, for each element's outermost atoms, however deep those lie. Each is within a sphere whose radius is about 0.4 of its atom's shortest bond, so a change in that bond at the face changes the value by that alone.", "The cut breaks 18.3 Y–Y (3.54 to 3.62 Å), 9.1 Y–Ga (3.32 to 3.66 Å), 6.1 Y–Co (2.89 Å) and 1.5 Co–Co (2.16 Å) bonds per nm², for the two new faces together.", "The slab's two sides differ, so its energy and stress are their means, and any pair of numbers is in the order of the terminations.", "The slab is bare and stoichiometric. A learned potential (PET-OMat) chose its cut and starting positions, from which r²SCAN relaxed it, with its middle held. A reconstruction may have been missed, and no other thickness was tried.", "The remaining notes are on the crystal's structure and ground state.", "r²SCAN puts the magnetic metals Cr, Fe and Co too low in energy beside many of their compounds, so one that has been made can seem unstable, most of all where that element is among its competing phases.", "r²SCAN can give a metal moments that are too large, or that the real one lacks, and can choose the wrong order."], "caution": "The crystal's structure or ground state is in some doubt; see the notes after the results.", "values": {"mean_surface_energy_J_per_m2": 1.23, "work_function_eV": [3.61, 3.35], "mean_tensile_surface_stress_averaged_over_directions_N_per_m": 0.8, "outer_atoms_move_out_from_slab_middle_A": [{"Ga": -0.57}, {"Y": 0.09, "Co": -0.34}], "moment_within_spheres_of_topmost_atoms_μB": [{"Co": 1.33}, {"Co": 1.32}], "their_moment_within_spheres_in_the_crystal_μB": [{"Co": 1.16}, {"Co": 1.16}]}, "structure": {"cell": {"a": 9.421, "b": 9.618, "c": 9.881}, "sites": [["Y", "8l", 0, 0.2955, 0.2276], ["Y", "8m", 0.2021, 0, 0.1803], ["Y", "8n", 0.2847, 0.3173, 0], ["Co", "4g", 0, 0.1174, 0], ["Co", "4i", 0, 0, 0.3907], ["Ga", "2b", 0, 0.5, 0.5], ["Ga", "2d", 0.5, 0, 0.5]], "relaxed_in": "r²SCAN", "starting_structure": "a calculated one from the Materials Project", "slab": {"atoms": 72, "thickness_A": 13.6, "surface_cell": {"a": 9.62, "b": 13.65, "gamma": 90.0}}}, "ground_state": {"method": "r²SCAN", "program": "dft", "energy_above_hull_meV_per_atom": 19, "magnetic_order": "antiferromagnetic", "kind_of_order_is_decided_in_this_method": false}, "notes_on_the_results": {"notes": ["Another cut of this face gives 1.18 J/m².", "The remaining notes are on the crystal's structure and ground state.", "The magnetic order is undecided, since the lowest states are too close to rank with confidence."]}, "run_times": {"this_property": ["The learned potential PET-OMat, first guess at the structure, which DFT may not use (36 atoms): 8 s on 4 vCPUs (Intel Xeon).", "The learned potential PET-OMat, screening and relaxations of candidate slabs, 4 runs: from 94 s (at most 96 atoms, 1 face) to 3.8 min (at most 96 atoms, 7 faces) on 16 vCPUs (AMD EPYC), summing to 11 min.", "r²SCAN relaxation in a fixed cell, 5 runs (72 atoms, spin-polarised, cell with vacuum): from 13 min (12 k-points, 6 steps) to 32 min (12 k-points, 13 steps) on 16 vCPUs (AMD EPYC), summing to 94 min.", "r²SCAN single point, 8 runs (spin-polarised): from 2.1 min (36 atoms, 252 k-points) to 21 min (72 atoms, 24 k-points, cell with vacuum) on 16 vCPUs (AMD EPYC), summing to 81 min.", "Together these used 50 vCPU-hours.", "These runs were for 5 cuts of its faces together."]}}